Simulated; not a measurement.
{"what": "the N 1s XPS line at a defect", "defect": "a dangling bond on N, backed by two Si", "place": "5.1 Å into the amorphous Si₃N₄ from interface 1, Si₃N₄ under SiO₂", "stack": "SiO₂ on Si₃N₄ (model 2)", "series": ["XPS lines: the dangling bonds of one stack, in a stack of SiO₂ on Si₃N₄ (model 2)"], "model": "The clean cell has 264 atoms and is 11.3 × 11.3 Å in the plane. It repeats 14 Å of amorphous Si₃N₄ and 12 Å of amorphous SiO₂, with no vacuum. The two glasses are one small, fully bonded network, of about 2.8 g/cm³ in the nitride and 2.3 in the oxide. 11% of the nitride's atoms are H, which its band edges and permittivity leave out. The cell is one of 48 networks that were annealed by switching bonds under a model of springs, with 17 H atoms on chosen sorts of site. The learned potential PET-MAD relaxed the lowest, and r²SCAN chose among eight for a low energy, a clean gap and a usual density. The cell was aged until 47 anneals and pushes with PET-MAD proposed nothing that r²SCAN put 0.01 eV lower. r²SCAN then relaxed its atoms and its period. A real interface has many local structures, and this is only one.", "method": "XPS binding energies by ΔSCF in VASP 6.6.1, with plane waves to 420 eV and PAW potentials, in the screened hybrid HSE06, the meta-GGA r²SCAN and the GGA PBEsol, each self-consistent. A binding energy is the total energy with one core electron taken from one atom, less the ground state's, with the atoms held. The valence electrons relax about the hole. The hole is spherical and has no spin, and the other core electrons are frozen, so there are no multiplets, spin–orbit splittings, satellites or widths. The structures were relaxed beforehand in our DFT code's HSE06. The runs have the one k-point (¼, ¼, ¼). The electron leaves the cell, and the hole's periodic images are removed by this study's own solution of Komsa and Pasquarello's model, with the layers' calculated optical permittivities. That leaves a lone hole at its nearest interface, with the thick layer on each side going on for ever, and with any layer of under 8.5 Å between them as it is. No layer has free carriers. The defect has the lowest form that a search found near its site, from starts that were built by rule or proposed by learned potentials. It's named as it was built, and its bonds show what it became. Only a few of the added and near atoms have a hole. Most near ones were picked for a bond to an added atom or for the largest change of their potential in our DFT code, so they aren't typical. Each charge has the spin that a search for lower electronic states found in our DFT code, and keeps it with the hole. Of the charges that stayed at the defect, those given are up to three that HSE06 has lowest as the Fermi level crosses the gap of amorphous Si₃N₄, with the one at its top, and the neutral one of a bare O vacancy. None under −4 was tried, and those over +4 only for some impurities and added protons. The defect's own images are removed by that model too, with static permittivities, and its cell is lined up with the clean stack at the far atoms. The PAW files are H, N, O and Si_GW. VASP's warning from BRMIX comes once, as a charged cell's run starts from neutral atoms' densities, and is harmless there. Where mixing didn't settle, a run went on by direct minimisation, and any error from FEXCP is that first try's.", "known_errors": "Against measurements, this study's HSE06 values (r²SCAN's at metals) were off on average by 0.32 eV (28.4%) in 55 shifts of atoms at interfaces or defects (with the right sign in 50 of the 51 of 0.3 eV or more), 0.33 eV (12.1%) in 16 shifts between layers (with the right sign in 16 of the 16 of 0.3 eV or more) and 0.42 eV (42% of a typical shift of 1 eV) in 38 lines counted from another element's or from a metal's Fermi level. Our marks are 25% with nine right signs in ten for each of the first two groups, and 0.5 eV for the third. By those, the first misses. Without GeO₂'s values, whose miss led us to change Ge's PAW file, the first group was 0.29 eV (26.6%) off, and the first misses. 49 more measured values have no calculated one. A measured peak's assignment to a bonding is itself often inferred, and some were measured on another shell, as Ga's and Ge's 3d. As a test of the frozen core, HSE06's shifts between gas molecules were set against all-electron ΔSCF in PySCF: N 1s was, on average over 5 shifts, 0.07 eV (2%) off. In r²SCAN, a cell of twice the area moved six shifts in three clean stacks by up to 0.04 eV (4% of a shift of 1 eV), and a 4 × 4 mesh of k-points by up to 0.01. A shift between two layers includes this model's interface dipole. Its error can only be judged from the band offsets, which have the functional's own error too. In our DFT code's HSE06 its barrier for holes from amorphous Si₃N₄ into amorphous SiO₂, as a mean over its interfaces, is 0.03 eV (1%) over one laboratory's measurement. Over this study's defects the size checks average 0.02, 0.03 and 0.07 eV at charges 0, ±1 and ±2 (about 9, 3 and 6% of the initial-state changes), though far-reaching forms have none. At ±3 and ±4, where few have one, the correction for the defect's images averages 0.4 eV (25%). No higher charge has one, so those are the least sure. ", "notes": ["An unpaired electron splits the lines of the atoms that it lies on, and the values are of the mean.", "No value is given where it wasn't run, as r²SCAN's hole had drawn electrons into an empty level. That is so in HSE06 for N70 in charge 0.", "No value is given where the hole pulls an empty level under the filled ones, and draws electrons into it, which sudden photoemission need not do. That is so in r²SCAN and PBEsol for N70 in charge 0 and N20 in charge 0."], "conventions": "A shift is positive where the binding energy is higher, and counts from a layer's mean line in the clean stack: N 1s from that of the amorphous Si₃N₄. A mean line is that of the layer's regular inner atoms, with their mean initial state and the mean screening of up to three of them. A shift's initial-state part is that of the core's Kohn–Sham level in the ground state, and its final-state part is the rest, which comes from how the hole is screened. Each binding energy is calculated as a difference from the same line in a gas, and put on an absolute scale by the measured N 1s at 405.56 eV in NH₃ (as given in Huang, J. Chem. Theory Comput., 20, 7990, 2024). A shift uses no measured value. The valence edge of amorphous Si₃N₄ is its bulk's, at the layer's middle in the clean stack, in each functional's own bands, and a crystal's includes spin–orbit coupling. Its distance from this cell's last filled level is our DFT code's, with r²SCAN's for PBEsol. A measurement from the Fermi level is higher by that level's height over the edge. An IAO charge is an atom's charge in our DFT code's intrinsic atomic orbitals, in HSE06, without the hole. Atoms keep their numbers in the clean stack. A depth counts from the plane that divides two layers, which an interface's own atoms can lie on either side of. Both interfaces are Si₃N₄ under SiO₂. Added atoms follow the last. A change is an atom's binding energy with the defect, less its own in the clean stack. Places in Å count from the defect's centre, with z across the layers. A size check is what a cell of twice the area, relaxed again, would add to a line's initial-state part, going by the potential at that atom in our DFT code's HSE06. The values don't include it.", "mean_lines_of_the_clean_stack": [{"line": "N 1s", "layer": "amorphous Si₃N₄", "inner_atoms": 41, "of_which_a_hole_counts_in_the_mean": 3, "shift_eV": "the zero", "N 1s binding energy from the valence edge of amorphous Si₃N₄, eV": {"HSE06": 396.01, "r²SCAN": 396.57, "PBEsol": 396.96}, "standard_deviation_of_their_initial_state_shifts_in_PBEsol_eV": 0.35, "slope_of_the_layer's_initial_state_shifts_along_z_in_PBEsol_eV_per_nm": 0.07, "part of the line that is screening by the other layers, in the continuum model, eV": 0.04}], "the_same_atoms_in_the_clean_stack": [{"atom": "N70", "place": "5.1 Å into the amorphous Si₃N₄ from interface 1", "bonds_angstrom": {"H71": 1.009, "Si181": 1.682, "Si149": 1.698}, "bond_angles_degrees": [114, 116, 130], "iao_charge": -1.05, "N 1s shift, eV": {"HSE06": 0.08, "r²SCAN": 0.11, "PBEsol": 0.06}, "parts_of_PBEsol's_shift_eV": {"initial_state": -0.34, "final_state": 0.4}}, {"atom": "N20", "place": "6.5 Å into the amorphous Si₃N₄ from interface 1", "bonds_angstrom": {"Si135": 1.699, "Si151": 1.731, "Si181": 1.784}, "bond_angles_degrees": [89, 127, 134], "iao_charge": -1.13, "N 1s shift, eV": {"HSE06": 0.05, "r²SCAN": 0.06, "PBEsol": 0.06}, "parts_of_PBEsol's_shift_eV": {"initial_state": 0.06, "final_state": 0.0}}], "with_the_defect": [{"charge": "+1", "net_spin_moment_mu_B": 0, "Fermi levels at which our DFT code's HSE06 has it lowest of the charges that stayed at the defect, in eV over the valence edge of amorphous Si₃N₄ where that layer comes nearest, in a gap of 4.44 eV": [0.0, 0.28], "place": "5.3 Å into the amorphous Si₃N₄ from interface 1", "new_bonds_angstrom": {"N20–N70": 1.55}, "atoms_with_a_hole": [{"atom": "N70", "which": "0.0 Å from the defect's centre", "place": "5.3 Å into the amorphous Si₃N₄ from interface 1", "bonds_angstrom": {"N20": 1.55, "Si181": 1.691, "Si149": 1.783}, "bond_angles_degrees": [72, 129, 134], "iao_charge": -0.76, "N 1s shift, eV": {"HSE06": 2.19, "r²SCAN": 2.07, "PBEsol": 1.97}, "parts_of_PBEsol's_shift_eV": {"initial_state": 2.24, "final_state": -0.27}, "change_eV": {"HSE06": 2.12, "r²SCAN": 1.96, "PBEsol": 1.91}, "parts_of_PBEsol's_change_eV": {"initial_state": 2.58, "final_state": -0.67}, "size_check_eV": 0.0}, {"atom": "N20", "which": "1.5 Å from the defect's centre", "place": "6.3 Å into the amorphous Si₃N₄ from interface 1", "bonds_angstrom": {"N70": 1.55, "Si151": 1.8, "Si135": 1.828, "Si181": 1.911}, "iao_charge": -0.7, "N 1s shift, eV": {"HSE06": 3.07, "r²SCAN": 2.99, "PBEsol": 2.9}, "parts_of_PBEsol's_shift_eV": {"initial_state": 3.23, "final_state": -0.33}, "change_eV": {"HSE06": 3.02, "r²SCAN": 2.92, "PBEsol": 2.84}, "parts_of_PBEsol's_change_eV": {"initial_state": 3.17, "final_state": -0.33}, "size_check_eV": -0.01}], "near_atoms_angstrom": {"N70": [0.0, 0.0, 0.0], "N20": [0.04, -1.2, -0.98], "Si181": [0.97, 0.43, -1.32], "Si149": [0.23, 0.03, 1.77], "H85": [-1.77, 1.0, -0.1], "N62": [-1.31, -0.51, 2.36], "Si151": [1.67, -1.98, -0.96], "N67": [1.7, -0.72, 2.09], "N58": [2.44, -0.39, -1.3], "N84": [-2.15, 1.65, -0.78], "N6": [0.25, 1.51, -2.39], "Si135": [-1.47, -1.66, -1.9], "N31": [0.45, 1.61, 2.42], "Si171": [-1.52, 1.43, -2.34], "N59": [-2.4, -2.28, -0.63], "N50": [-1.95, -0.19, -2.75], "N4": [2.18, -3.01, 0.32]}, "PBEsol's initial-state changes of the near atoms' lines, with no hole, eV": {"N70 1s": 2.58, "N20 1s": 3.17, "Si181 2p": 1.45, "Si149 2p": 0.99, "N62 1s": 0.32, "Si151 2p": 1.09, "N67 1s": 0.56, "N58 1s": 1.25, "N84 1s": 0.31, "N6 1s": 0.97, "Si135 2p": 1.07, "N31 1s": 1.0, "Si171 2p": 0.62, "N59 1s": 0.63, "N50 1s": 0.69, "N4 1s": 0.59}}, {"charge": "0", "net_spin_moment_mu_B": 1, "hirshfeld_spins_in_dft's_HSE06": {"N20": 0.13, "N70": 0.66}, "Fermi levels at which our DFT code's HSE06 has it lowest of the charges that stayed at the defect, in eV over the valence edge of amorphous Si₃N₄ where that layer comes nearest, in a gap of 4.44 eV": [0.29, 1.08], "place": "5.1 Å into the amorphous Si₃N₄ from interface 1", "atoms_with_a_hole": [{"atom": "N70", "which": "0.0 Å from the defect's centre", "place": "5.1 Å into the amorphous Si₃N₄ from interface 1", "bonds_angstrom": {"Si181": 1.682, "Si149": 1.687}, "bond_angles_degrees": [138], "iao_charge": -0.84, "size_check_eV": 0.0}, {"atom": "N20", "which": "2.5 Å from the defect's centre", "place": "6.6 Å into the amorphous Si₃N₄ from interface 1", "bonds_angstrom": {"Si135": 1.704, "Si151": 1.739, "Si181": 1.782}, "bond_angles_degrees": [89, 127, 137], "iao_charge": -1.08, "N 1s shift, eV": {"HSE06": 0.04}, "change_eV": {"HSE06": -0.02}, "size_check_eV": 0.01}], "near_atoms_angstrom": {"N70": [0.0, 0.0, 0.0], "Si181": [0.64, -0.43, -1.5], "Si149": [0.13, -0.5, 1.61], "H85": [-1.7, 0.51, -0.38], "N20": [-0.15, -2.02, -1.5], "N31": [0.35, 0.95, 2.45], "N84": [-2.35, 0.88, -1.08], "N6": [0.03, 0.7, -2.67], "N62": [-1.42, -1.15, 2.1], "N67": [1.52, -1.4, 1.89], "N58": [2.19, -1.17, -1.54], "Si171": [-1.72, 0.65, -2.65], "Si151": [1.41, -2.76, -1.27], "Si135": [-1.63, -2.43, -2.24], "N22": [-0.41, 3.27, -1.7], "Si146": [0.54, 2.37, -2.82], "Si134": [-1.03, 1.38, 3.35]}, "PBEsol's initial-state changes of the near atoms' lines, with no hole, eV": {"N70 1s": 0.22, "Si181 2p": -0.02, "Si149 2p": -0.19, "N20 1s": 0.43, "N31 1s": 0.24, "N84 1s": -0.44, "N6 1s": 0.01, "N62 1s": -0.1, "N67 1s": -0.07, "N58 1s": 0.14, "Si171 2p": -0.08, "Si151 2p": 0.18, "Si135 2p": 0.08, "N22 1s": -0.15, "Si146 2p": -0.06, "Si134 2p": 0.09}}, {"charge": "−1", "net_spin_moment_mu_B": 0, "Fermi levels at which our DFT code's HSE06 has it lowest of the charges that stayed at the defect, in eV over the valence edge of amorphous Si₃N₄ where that layer comes nearest, in a gap of 4.44 eV": [1.09, 4.44], "place": "5.1 Å into the amorphous Si₃N₄ from interface 1", "atoms_with_a_hole": [{"atom": "N70", "which": "0.0 Å from the defect's centre", "place": "5.1 Å into the amorphous Si₃N₄ from interface 1", "bonds_angstrom": {"Si181": 1.621, "Si149": 1.628}, "bond_angles_degrees": [127], "iao_charge": -1.19, "N 1s shift, eV": {"HSE06": -2.87, "r²SCAN": -2.81, "PBEsol": -2.66}, "parts_of_PBEsol's_shift_eV": {"initial_state": -2.55, "final_state": -0.11}, "change_eV": {"HSE06": -2.95, "r²SCAN": -2.93, "PBEsol": -2.72}, "parts_of_PBEsol's_change_eV": {"initial_state": -2.21, "final_state": -0.51}, "size_check_eV": -0.02}, {"atom": "N20", "which": "2.8 Å from the defect's centre", "place": "6.6 Å into the amorphous Si₃N₄ from interface 1", "bonds_angstrom": {"Si135": 1.675, "Si151": 1.71, "Si181": 1.819}, "bond_angles_degrees": [89, 127, 138], "iao_charge": -1.14, "N 1s shift, eV": {"HSE06": -0.85, "r²SCAN": -0.82, "PBEsol": -0.78}, "parts_of_PBEsol's_shift_eV": {"initial_state": -0.76, "final_state": -0.02}, "change_eV": {"HSE06": -0.9, "r²SCAN": -0.89, "PBEsol": -0.84}, "parts_of_PBEsol's_change_eV": {"initial_state": -0.82, "final_state": -0.02}, "size_check_eV": 0.0}], "near_atoms_angstrom": {"N70": [0.0, 0.0, 0.0], "Si181": [0.49, -0.69, -1.39], "Si149": [0.03, -0.65, 1.49], "H85": [-1.6, 0.39, -0.41], "N31": [0.26, 0.65, 2.58], "N84": [-2.4, 0.61, -1.06], "N6": [-0.09, 0.38, -2.7], "N20": [-0.28, -2.33, -1.5], "N67": [1.37, -1.66, 1.84], "N62": [-1.53, -1.38, 2.05], "N58": [2.05, -1.47, -1.52], "Si171": [-1.83, 0.35, -2.64], "N22": [-0.53, 2.99, -1.71], "Si146": [0.42, 2.05, -2.8], "Si151": [1.26, -3.04, -1.28], "Si120": [1.72, 1.45, 2.94], "Si134": [-1.13, 1.11, 3.41]}, "PBEsol's initial-state changes of the near atoms' lines, with no hole, eV": {"N70 1s": -2.21, "Si181 2p": -1.1, "Si149 2p": -1.2, "N31 1s": -0.75, "N84 1s": -0.99, "N6 1s": -0.65, "N20 1s": -0.82, "N67 1s": -0.68, "N62 1s": -0.74, "N58 1s": -0.59, "Si171 2p": -0.62, "N22 1s": -0.57, "Si146 2p": -0.52, "Si151 2p": -0.58, "Si120 2p": -0.51, "Si134 2p": -0.47}}], "agreement_of_the_functionals_on_the_changes": {"margin": 0.1, "all methods": {"on_each_atom's_sign": {"agree": 4, "disagree": 0}, "on_each_pair's_order": {"agree": 6, "disagree": 0}}, "r²SCAN against HSE06": {"on_each_atom's_sign": {"agree": 4, "disagree": 0}, "on_each_pair's_order": {"agree": 6, "disagree": 0}, "mean_difference": -0.0575, "mean_absolute_difference_as_percent_of_the_mean_size": 3.2, "mean_absolute_difference_in_changes_between_atoms_as_percent_of_their_mean_size": 3.1}, "PBEsol against HSE06": {"on_each_atom's_sign": {"agree": 4, "disagree": 0}, "on_each_pair's_order": {"agree": 6, "disagree": 0}, "mean_difference": -0.025, "mean_absolute_difference_as_percent_of_the_mean_size": 7.6, "mean_absolute_difference_in_changes_between_atoms_as_percent_of_their_mean_size": 7.5}}, "median minutes for one hole on 32 CPUs, with each functional starting from the last one's orbitals": {"PBEsol": 2.7, "r²SCAN": 3.4, "HSE06": 14.4}, "run_times": ["single points of the ground state in VASP, in PBEsol, then r²SCAN, then HSE06, 4 runs (263 to 264 atoms): 1,937 to 3,255 s each on 32 vCPUs (AMD EPYC, Intel Xeon).", "single points with a core hole in VASP, in PBEsol, then r²SCAN, then HSE06, 10 runs (263 to 264 atoms): 908 to 5,210 s each on 32 vCPUs (AMD EPYC, Intel Xeon).", "single points with a core hole in VASP, in PBEsol, then r²SCAN (263 atoms): 1,003 s on 32 vCPUs (AMD EPYC)."]}